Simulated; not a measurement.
{"formula": "SrH2", "space_group": "Pnma", "property": "electric field gradients and quadrupole couplings", "method": {"name": "r²SCAN", "program": "dft", "known_error": "In our tests on 74 crystals, 83 quadrupole couplings of various elements lay typically 10% from the measured ones, and within 25% four times in five, though small ones can be far off."}, "notes": ["The gradients are for atoms at rest. Vzz is the tensor's principal value of largest size. A coupling is the size of eQVzz/h, for the isotope's tabulated quadrupole moment Q (Stone, IAEA, INDC(NDS)-0833, 2021). A site's number counts its element's sites in the structure's order.", "Our tests had no ²H.", "The remaining notes are on the crystal's structure and ground state.", "The gap in r²SCAN is typically 20 to 30% too narrow, by our tests."], "caution": "Some of these results are doubtful; see the notes after them.", "values": {"sites": {"Sr": {"Vzz_1e21_V_per_m2": 2.81, "asymmetry": 0.93, "isotope": "87Sr", "quadrupole_coupling_size_MHz": 20.8, "highest_NQR_line_MHz": 3.21}, "H1": {"Vzz_1e21_V_per_m2": 0.075, "asymmetry": 0.68, "Vzz_axis": "at 31° to its shortest bond (to Sr)", "isotope": "2H", "quadrupole_coupling_size_MHz": 0.0052, "highest_NQR_line_MHz": 0.0048}, "H2": {"Vzz_1e21_V_per_m2": -0.035, "asymmetry": 0.07, "Vzz_axis": "along c", "isotope": "2H", "quadrupole_coupling_size_MHz": 0.0024, "highest_NQR_line_MHz": 0.0019}}}, "structure": {"cell": {"a": 6.347, "b": 3.842, "c": 7.301}, "sites": [["Sr", "4c", 0.2393, 0.25, 0.1119], ["H", "4c", 0.3551, 0.25, 0.4281], ["H", "4c", 0.473, 0.25, 0.8224]], "relaxed_in": "r²SCAN", "starting_structure": "a measured one, of the deuterated compound, from the Crystallography Open Database"}, "ground_state": {"method": "r²SCAN", "program": "dft", "energy_above_hull_meV_per_atom": 0, "magnetic_order": "none"}, "notes_on_the_results": {"notes": ["Where the asymmetry is near 1, Vzz's sign and axis say little."]}, "run_times": {"this_property": ["r²SCAN single point with electric field gradients (12 atoms, 224 k-points): 5 s on 4 vCPUs (AMD EPYC)."]}}